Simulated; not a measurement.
{"formula": "MgCrV(PO4)2(OH)2", "space_group": "P-1", "property": "band gap", "method": {"name": "HSE06, without phonons or spin–orbit coupling", "program": "dft", "known_error": "In our tests on 44 magnetic insulators of 3d metals, HSE06 missed the measured gap, mostly an edge of absorption, by 0.7 eV on average, and was usually too wide."}, "notes": ["Whether the gap is direct is judged in the zone of the magnetic cell, which is twice as large as the crystal's primitive cell and folds its bands.", "Excitations within a partly filled d shell can absorb light far below this gap.", "The remaining notes are on the crystal's structure and ground state.", "r²SCAN+U can choose the wrong magnetic order, or give one to a crystal that really has none."], "values": {"band_gap_eV": 3.26, "gap_type": "indirect", "least_direct_gap_eV": 3.29, "sizes_of_the_largest_moments_within_atomic_spheres_μB": {"Cr": 2.47, "V": 1.56}}, "structure": {"cell": {"a": 5.135, "b": 5.362, "c": 7.251, "alpha": 110.6, "beta": 107.93, "gamma": 92.81}, "sites": [["Mg", "1a", 0, 0, 0], ["Cr", "1c", 0, 0.5, 0], ["V", "1f", 0.5, 0, 0.5], ["H", "2i", 0.0164, 0.1406, 0.6918], ["P", "2i", 0.3864, 0.5989, 0.7469], ["O", "2i", 0.1239, 0.8578, 0.2422], ["O", "2i", 0.1977, 0.6897, 0.8803], ["O", "2i", 0.3067, 0.3194, 0.1022], ["O", "2i", 0.3129, 0.2904, 0.6359], ["O", "2i", 0.3437, 0.7502, 0.6013]], "relaxed_in": "r²SCAN+U (U = 1 eV on Cr and 1 eV on V)", "starting_structure": "a calculated one from the Materials Project"}, "ground_state": {"method": "r²SCAN+U", "program": "dft", "energy_above_hull_meV_per_atom": 0, "band_gap_eV": 1.6, "magnetic_order": "antiferromagnetic"}, "run_times": {"this_property": ["HSE06 single point with band energies (34 atoms, 24 k-points, bands at 4 k-points, spin-polarised): 3.3 min on 16 vCPUs (Intel Xeon)."]}}